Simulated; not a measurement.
{"formula": "BaRh2As2", "space_group": "C2/c", "property": "relaxed structure and formation energy", "method": {"name": "r²SCAN", "program": "dft", "known_error": "On compounds other than oxides and halides in our tests, it missed measured formation enthalpies by 0.06 eV per atom and volumes by 1.6% on average. Its competing phases and elements may have used any of our builds. Put on one zero, their energies agreed within 0.13 meV per atom in nine of ten, but about one magnetic run in fifty ended in another state."}, "notes": ["A learned potential took the relaxation's first steps, and DFT finished it. No distortion of lower symmetry was looked for, except any that an order of spins or orbitals brings, so the crystal may be unstable against one.", "The hull is built from a list of measured and predicted phases of these elements, in the same method. Most of those were relaxed by a learned potential and then loosely by DFT, which in a few left the potential's cell as it was.", "In our tests the cohesive energies of 22 transition metals missed by 0.4 eV per atom on average, and a compound carries its elements' errors in proportion.", "The states at the Fermi level are averaged over about 0.1 eV.", "The formation energy is relative to bcc Ba, fcc Rh and black As (not its usual form)."], "structure": {"cell": {"a": 11.104, "b": 6.982, "c": 7.773, "beta": 132.79}, "sites": [["Ba", "4e", 0, 0.1142, 0.25], ["Rh", "8f", 0.1119, 0.394, 0.7126], ["As", "8f", 0.1835, 0.3548, 0.0892]], "relaxed_in": "r²SCAN", "before_relaxation": {"source": "a calculated one from the Alexandria database", "space_group": "C2/c", "cell": {"a": 11.2, "b": 7.015, "c": 7.863, "beta": 132.7}, "sites": [["Ba", "4e", 0, 0.1154, 0.25], ["Rh", "8f", 0.1115, 0.394, 0.7123], ["As", "8f", 0.184, 0.3553, 0.0887]]}}, "values": {"formation_energy_eV_per_atom": -0.896, "energy_above_hull_meV_per_atom": 42, "cohesive_energy_eV_per_atom": 4.63, "band_gap_eV": 0.0, "states_at_fermi_level_per_eV_per_atom": 0.44, "unenhanced_sommerfeld_coefficient_mJ_per_K2_per_mol_of_atoms": 1.03, "density_g_per_cm3": 7.4, "volume_Å3_per_atom": 22.11, "magnetic_order": "none", "dimensions_of_bonding": 3, "is_polar": false, "nearest_neighbours_Å": {"Rh–As": 2.38, "Ba–As": 3.35}, "neighbours": {"Ba": "8 As at 3.35 to 3.81 Å and 8 Rh (2 at 3.50, 4 at 3.73 and 2 at 3.84 Å) [2 more As at 4.19 Å]", "Rh": "4 As at 2.38 to 2.47 Å and 2 Rh at 2.85 and 2.91 Å [RhAs₄, with angles of 76 to 129°]", "As": "4 Rh at 2.38 to 2.47 Å and 4 Ba at 3.35 to 3.81 Å"}, "lowest_mixture_of_other_formulas": [{"formula": "BaRhAs2", "space_group": "Cmcm", "share_of_atoms": 0.4, "formation_energy_eV_per_atom": -0.924, "structure_is_from": "Alexandria"}, {"formula": "Rh2As", "space_group": "Fm-3m", "share_of_atoms": 0.3, "formation_energy_eV_per_atom": -0.525, "structure_is_from": "the Materials Project"}, {"formula": "BaRhAs", "space_group": "P2_13", "share_of_atoms": 0.3, "formation_energy_eV_per_atom": -1.026, "structure_is_from": "OQMD"}], "energy_above_that_mixture_meV_per_atom": -61}, "notes_on_the_results": {"notes": ["Through its 8 As, Ba shares faces with 2 Ba and 4 Rh, edges with 4 Ba and 4 Rh, and corners with 8 Ba and 12 Rh. Through its 4 As, Rh shares faces with 2 Ba, edges with 2 Ba and 3 Rh, and corners with 6 Ba and 6 Rh (Rh–As–Rh 118 to 140°).", "The crystal lies 42 meV per atom above another structure of this formula, one from the Materials Project in space group I4/mmm. That structure has a formation energy of −0.937 eV per atom and 21.4 Å³ per atom, and is listed with 5 atoms in its primitive cell. On its own mesh of k-points, that structure's gap is zero in r²SCAN. The Materials Project or the COD lists a sample in that space group.", "No lower state came from starting with parallel spins."]}, "run_times": {"relaxation_and_ground_state": ["The learned potential PET-MAD, first guess at the structure, which DFT may not use (10 atoms): 11 s on 4 vCPUs (AMD EPYC).", "r²SCAN single point, 2 runs (10 atoms): 14 s (180 k-points, light settings) and 15 s (45 k-points, spin-polarised) on 4 vCPUs (Intel Xeon).", "r²SCAN single point, 3 runs (10 atoms): from 7 s (180 k-points, spin-polarised, light settings) to 19 s (432 k-points) on 16 vCPUs, summing to 43 s.", "r²SCAN relaxation (10 atoms, 180 k-points, 7 steps): 10 s on 16 vCPUs (AMD EPYC).", "r²SCAN single point with band energies (10 atoms, 6×6×6 k-mesh, bands at 282 k-points): 26 s on 16 vCPUs (Intel Xeon).", "Together these used 24 vCPU-minutes."]}}